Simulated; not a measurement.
{"formula": "CsBrO4", "space_group": "I4_1/amd", "property": "effective masses", "method": {"name": "r²SCAN without spin–orbit coupling or phonons, as the bare bands' conductivity masses, averaged over each edge's carriers at 300 K", "program": "The DFT code and BoltzTraP2 26.3.1", "known_error": "We have no test on bands as narrow as its holes', whose masses depend strongly on the functional, and whose real carriers often hop as small polarons, while in our tests the electrons' masses of 12 semiconductors were 8% off HSE06's."}, "notes": ["A carrier's mass is the harmonic mean over directions.", "The distance to the next band is the least at one k-point, among the states within 0.1 eV of the edge.", "The remaining notes are on the crystal's structure and ground state.", "The gap in r²SCAN is typically 20 to 30% too narrow, by our tests."], "structure": {"origin_choice": 2, "cell": {"a": 5.74, "c": 14.746}, "sites": [["Cs", "4a", 0, 0.75, 0.125], ["Br", "4b", 0, 0.25, 0.375], ["O", "16h", 0, 0.0172, 0.3126]], "relaxed_in": "r²SCAN", "starting_structure": "a measured one from the Crystallography Open Database"}, "values": {"electron_mass_mₑ": 0.72, "electron_masses_by_direction_mₑ": {"in the ab plane": 0.76, "along c": 0.66}, "electron_density_of_states_mass_mₑ": 0.7, "effective_density_of_conduction_states_at_300_K_per_cm3": 1.5e+19, "conduction_bottom_at": "Γ", "distance_to_the_next_conduction_band_eV": 0.45, "hole_mass_mₑ": 6.6, "hole_masses_by_direction_mₑ": {"in the ab plane": 6.9, "along c": 5.9}, "hole_density_of_states_mass_mₑ": 9.8, "effective_density_of_valence_states_at_300_K_per_cm3": 7.7e+20, "valence_top_at": "Γ", "distance_to_the_next_valence_band_eV": 0.0}, "ground_state": {"method": "r²SCAN", "program": "dft", "energy_above_hull_meV_per_atom": 256, "magnetic_order": "none"}, "run_times": {"this_property": ["r²SCAN single point with band energies (12 atoms, 36 k-points, bands at 27 k-points): 9 s on 4 vCPUs (AMD EPYC).", "r²SCAN single point with band energies, 4 runs (12 atoms, 36 k-points): from 8 s (bands at 117 k-points) to 17 s (bands at 320 k-points) on 16 vCPUs (AMD EPYC), summing to 44 s.", "BoltzTraP2, band interpolation and Boltzmann transport (12 atoms, 7 bands, 256 irreducible k-points): 6 s on 4 vCPUs (AMD EPYC).", "Together these used 13 vCPU-minutes."]}}